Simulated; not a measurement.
{"formula": "Mg2Cd3Se5", "space_group": "I-4m2", "property": "point defect", "of": {"defect": "Al on Mg's site"}, "method": {"name": "HSE06 supercell at one k-point, with the atoms held where r²SCAN+rVV10 left them after a search in PBEsol, and corrected for its size", "program": "VASP 6.6.1, with our DFT code for the band gap and the permittivities, and pydefect 0.10.1 for the correction"}, "notes": ["Charges from +1 to −1 were calculated, in a supercell of 50 atoms whose images lie 9.6 Å apart. There, at one mean-value k-point, away from Γ, VASP relaxed ten defect structures with PBEsol, and then, with r²SCAN+rVV10, the best at each charge that the defect held. A relaxation stops, often at its first step in the second functional, once it is predicted to gain under 4 meV more in the first or 8 meV in the second, and that gain is counted. One that runs out of steps may have up to 50 meV left. The size correction (after Kumagai and Oba) uses a static permittivity of 8.2 to 8.4 by axis.", "Only the nearest neighbours are listed, so longer bonds may be left out.", "A shallow level's depth isn't the hybrid's own, since the model takes its mass and permittivity from the study in r²SCAN.", "The remaining notes are on the crystal's structure and ground state.", "The gap in r²SCAN+rVV10 is typically 20 to 30% too narrow, by our tests."], "caution": "Some of these results are doubtful; see the notes after them.", "values": {"host_band_gap_eV": 2.25, "stable_charges": [1, 0], "transition_levels": [{"charges": "+1/0", "above_valence_band_eV": 2.22, "below_conduction_band_eV": 0.03, "kind": "shallow donor"}]}, "structure": {"cell": {"a": 4.272, "c": 30.034}, "sites": [["Mg", "4e", 0, 0, 0.4008], ["Cd", "2a", 0, 0, 0], ["Cd", "4e", 0, 0, 0.1984], ["Se", "2c", 0, 0.5, 0.25], ["Se", "4f", 0, 0.5, 0.0518], ["Se", "4f", 0, 0.5, 0.6466]], "relaxed_in": "r²SCAN+rVV10", "starting_structure": "a calculated one, made by putting other elements into a structure from the Materials Project or the Crystallography Open Database and relaxing it with the learned potential PET-OMat"}, "ground_state": {"method": "r²SCAN+rVV10", "program": "our DFT code", "energy_above_hull_meV_per_atom": 12, "magnetic_order": "none"}, "notes_on_the_results": {"notes": ["VASP then ran HSE06 on two of the defect's structures and on the perfect cell, with the atoms held. Those are the states that were stable in r²SCAN or might become so, and the hybrid hasn't tested any other charge. The valence-band top is the perfect cell's highest level, moved by r²SCAN's step from its k-point to the true top, and the gap of 2.3 eV is HSE06's by our DFT code.", "As the Fermi level rises through the gap, the defect's charge goes from +1 to 0. (+1/0) is shallow: no deeper state of its electron was found, and a hydrogen-like model with a calculated band mass of 0.16 free-electron masses binds it by roughly 0.032 eV. No negative state was found to be stable in the gap.", "Counting from the valence-band top, the study from r²SCAN+rVV10's energies, in the same gap, has (+1/0) shallow, about 0.032 eV from the conduction-band bottom by a hydrogen-like model.", "At a charge of +1, it has 4 Se at 2.42 Å, where Mg had 4 Se at 2.57 Å.", "In HSE06 some of the charge is in a band at a charge of 0, so that state is left out.", "At a charge of −1 the extra electrons spread widely from each of the search's usual starting structures that settled in PBEsol, whose conduction band lies too low. So three distorted starting structures were relaxed again at a k-point where that band lies 0.79 eV higher. The lowest structure that kept those electrons localised was relaxed in r²SCAN+rVV10 at the usual k-point, and kept them there too.", "These further numbers aren't settled. A state at a charge of 0 isn't counted, since some of the charge is in a band. If it is counted, then by HSE06's own states, at +1 and 0, (+1/0) lies 0.68 eV inside the conduction band. The energy of so spread an electron depends on the cell. At its one k-point, the perfect crystal's lowest empty level lies 1.02 eV above the conduction-band bottom, and the electron gains up to 0.10 eV by exchange with itself."], "on_the_method": {"known_error": "Twenty donors' levels were 0.13 eV from measured ones on average, but the eight deeper than 0.1 eV were 0.3 off and the worst 1.2."}}, "run_times": {"this_property": ["Our DFT code, r²SCAN single point, 2 runs (10 atoms): 13 s (49 k-points) and 19 s (144 k-points) on 4 vCPUs (AMD EPYC).", "Our DFT code, r²SCAN single point with band energies, 2 runs (10 atoms, 49 k-points): 12 s (bands at 3 k-points) and 20 s (bands at 33 k-points) on 4 vCPUs (AMD EPYC).", "Our DFT code, HSE06 single point (10 atoms, 49 k-points): 53 s on 16 vCPUs (AMD EPYC).", "Our DFT code, r²SCAN single point with band energies (10 atoms, 81 k-points, bands at 4 k-points): 10 s on 4 vCPUs (Intel Xeon 6975P-C).", "Our DFT code, r²SCAN DFPT Γ-point phonons, permittivity and Born charges with their ground state (10 atoms, 81 k-points, further k-points of its own for the field's response): 3.2 min on 4 vCPUs (Intel Xeon 6975P-C).", "pydefect, finite-size charge corrections, 11 runs: 2 to 3 s each on 4 vCPUs (AMD EPYC), summing to 24 s.", "Its runs, timed or not, include those on the perfect crystal, and the semilocal search for the defect's structures."]}}